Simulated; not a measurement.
{"material": "amorphous Zn₅₇Sn₄₃ oxide", "family": "amorphous oxide semiconductors", "design": {"base": "Zn", "second": "Sn", "second_percent": 43, "third": null, "third_percent": 0, "fourth": null, "fourth_percent": 0}, "nominal_atomic_percent": {"O": 58.85, "Sn": 17.7, "Zn": 23.46}, "method": "One cell of this glass, which learned potentials quenched from the melt and DFT then relaxed. One cell's values scatter about the glass's. Springs kept the hot anions from pairing. So fast a quench leaves more disorder than a real glass has, and the composition may really crystallise or unmix. VASP then calculated the cells in r²SCAN+rVV10 at one k-point, without spin. A cell counts as relaxed if no force is over 0.15 eV/Å. A learned potential proposes how the ions follow a strain or a field, and directions in which it slides are pinned. That can leave one cell's modulus a fifth too high. The moduli are Voigt's averages, an upper bound. Neighbours are counted within 1.32 times the cation's usual distance to its three nearest anions, and their means are over the cations. The mean bond length averages each kind of bond's median. The formation energy is from the elements' crystals and molecules, whose runs had their own cutoff and k-meshes, with no correction. The electrons' responses are plain r²SCAN's. ε∞ is from our DFT code, by perturbation theory on a 3×3×3 mesh, with the cells as VASP had relaxed them. The ions' part of κ is VASP's, with Born charges from a finite field at one k-point. The spectrum is VASP's, of independent electrons on a 3×3×3 mesh, with the empty bands raised by HSE06's shift. Tauc's line is fitted where α is 30,000 to 200,000 per cm, and no gap is given where it ends well below the cells' lowest transitions. The index is at 633 nm, from our DFT code's ε∞, with that spectrum's dispersion.", "check_against_measurements": {"summary": "Against measurements on dense films and bulk glasses of oxides and oxynitrides, this method's mean error, and its root-mean-square error in a change, were: density 1% low and 5% (45 cases); Young's modulus 18% low and 21% (29 cases); index 1% high and 3% (34 cases); dielectric constant κ 3% low and 37% (76 cases); Tauc gap 13% low and 23% (31 cases, and 1 with no value). Over amorphous materials of all sorts, they were 1% high and 2% for 50 bond lengths, and 1% high and 13% for 53 coordination numbers. No formation energy or thermal conductivity was compared. Those cases had ε∞ from VASP's finite field at one k-point, so the index and κ with our DFT code's ε∞ haven't been compared with measurements.", "properties": {"density": {"bar": "met", "least_change_taken_as_resolved": "12%"}, "Young's modulus": {"bar": "missed, with an error in a change of 21% (23% among films), against a bar of 11% and 64% for predicting no change", "least_change_taken_as_resolved": "26%"}, "refractive index": {"bar": "missed, with an error in a change of 4.1% among films, against a bar of 3.5% and 19% for predicting no change", "least_change_taken_as_resolved": "7%"}, "dielectric constant κ": {"bar": "missed, with an error in a change of 37% (45% among films), against a bar of 15% and 90% for predicting no change", "least_change_taken_as_resolved": "57%"}, "mean bond length": {"bar": "missed, with an error in a change of 2.7% among films, against a bar of 2% and 22% for predicting no change", "least_change_taken_as_resolved": "4%"}, "mean coordination number": {"bar": "missed, with an error in a change of 13% (15% among films), against a bar of 10% and 69% for predicting no change", "least_change_taken_as_resolved": "17%"}}}, "atoms_in_the_cell": {"O": 59, "Sn": 18, "Zn": 23}, "density_g_per_cm3": 6.109, "youngs_modulus_gpa": 120.883, "mean_coordination": 5.024, "mean_bond_length_angstrom": 2.033, "formation_energy_ev_per_atom": -1.685, "static_dielectric_constant": 12.909, "refractive_index": 2.092, "bulk_modulus_gpa": 117.518, "shear_modulus_gpa": 45.494, "electronic_dielectric_constant": 4.162, "hse06_gap_between_levels_at_gamma_ev": 2.229, "failures": [], "structure_from_the_learned_potential": {"cubic_cell_side_angstrom": 10.768, "positions_angstrom": {"O": [[4.714, 5.614, 10.33], [9.153, 8.883, 9.686], [3.486, 0.216, 0.45], [1.851, 3.943, 1.665], [7.598, 8.893, 5.884], [4.791, 3.89, 7.755], [8.833, 4.589, 5.281], [5.002, 10.654, 6.544], [3.579, 6.462, 2.542], [8.434, 6.906, 7.373], [3.951, 2.819, 0.657], [7.87, 4.023, 8.074], [5.998, 7.997, 2.037], [9.021, 4.952, 2.305], [3.174, 1.481, 3.165], [0.351, 6.733, 6.42], [1.192, 2.089, 10.346], [6.655, 1.917, 6.785], [2.628, 2.288, 7.203], [7.472, 10.33, 7.997], [2.465, 8.913, 5.648], [3.65, 9.271, 2.861], [4.787, 1.134, 8.965], [6.228, 5.046, 5.446], [0.506, 3.092, 4.846], [1.012, 8.747, 3.26], [5.795, 6.321, 7.755], [10.418, 6.156, 9.531], [8.581, 10.218, 2.136], [6.274, 0.21, 4.121], [9.651, 3.688, 10.473], [3.601, 8.206, 0.244], [6.012, 1.373, 1.937], [1.027, 6.574, 1.043], [0.566, 1.015, 1.996], [8.602, 2.332, 1.737], [4.98, 7.417, 5.491], [7.484, 5.61, 10.282], [9.493, 7.862, 1.538], [6.202, 10.358, 10.716], [0.464, 4.437, 7.457], [1.388, 8.008, 9.145], [10.38, 1.948, 7.725], [6.369, 4.735, 2.027], [1.9, 4.623, 9.527], [1.369, 0.589, 5.24], [1.675, 10.764, 8.582], [9.177, 0.898, 9.996], [2.846, 4.885, 5.144], [8.72, 0.82, 4.975], [4.297, 2.573, 5.272], [0.689, 5.977, 3.902], [1.099, 9.32, 0.612], [4.176, 8.966, 8.576], [6.625, 3.012, 10.285], [10.284, 9.903, 7.107], [6.946, 2.85, 3.99], [7.648, 6.871, 4.036], [3.151, 6.423, 7.629]], "Sn": [[7.022, 0.088, 6.017], [4.323, 5.386, 6.346], [5.306, 1.503, 0.066], [4.621, 1.898, 7.159], [7.901, 1.117, 3.107], [2.288, 1.83, 1.338], [6.954, 6.955, 5.969], [8.782, 8.837, 7.666], [7.532, 4.856, 3.691], [0.055, 4.877, 5.505], [2.618, 9.617, 9.862], [2.339, 7.967, 1.857], [6.131, 4.682, 9.066], [1.286, 2.86, 8.5], [1.252, 6.199, 8.193], [5.094, 1.836, 3.644], [10.626, 7.853, 10.599], [7.958, 4.061, 0.804]], "Zn": [[7.851, 8.246, 2.491], [8.145, 10.266, 0.06], [10.174, 1.85, 0.643], [10.509, 0.218, 8.786], [5.706, 10.149, 8.747], [4.922, 9.492, 1.249], [0.504, 4.651, 0.284], [4.77, 7.81, 3.618], [10.425, 1.468, 5.661], [3.231, 4.527, 0.204], [2.374, 5.004, 3.25], [7.485, 3.502, 6.202], [1.198, 7.665, 4.954], [8.823, 5.568, 8.767], [2.288, 2.408, 5.133], [2.359, 10.259, 4.006], [1.448, 10.137, 6.754], [10.619, 9.969, 2.205], [4.103, 8.891, 6.578], [5.413, 6.276, 1.303], [8.788, 2.496, 8.898], [10.279, 6.39, 2.478], [4.282, 7.11, 9.131]]}}, "structure_relaxed_by_dft": {"cubic_cell_side_angstrom": 10.761, "positions_angstrom": {"O": [[4.712, 5.612, 10.322], [9.163, 8.88, 9.667], [3.48, 0.222, 0.45], [1.846, 3.934, 1.669], [7.61, 8.88, 5.863], [4.795, 3.882, 7.749], [8.817, 4.597, 5.277], [4.997, 10.65, 6.529], [3.574, 6.456, 2.548], [8.418, 6.887, 7.374], [3.952, 2.821, 0.656], [7.853, 4.02, 8.063], [5.992, 7.988, 2.046], [9.009, 4.956, 2.303], [3.172, 1.481, 3.162], [0.329, 6.748, 6.429], [1.187, 2.086, 10.343], [6.668, 1.902, 6.801], [2.633, 2.296, 7.204], [7.475, 10.294, 7.989], [2.464, 8.91, 5.636], [3.645, 9.27, 2.857], [4.79, 1.12, 8.96], [6.214, 5.04, 5.434], [0.494, 3.102, 4.835], [1.005, 8.748, 3.259], [5.788, 6.323, 7.754], [10.415, 6.158, 9.517], [8.568, 10.208, 2.138], [6.262, 0.215, 4.122], [9.639, 3.692, 10.457], [3.6, 8.197, 0.249], [6.011, 1.369, 1.935], [1.024, 6.567, 1.043], [0.567, 1.012, 1.998], [8.6, 2.335, 1.738], [4.976, 7.412, 5.49], [7.481, 5.608, 10.279], [9.482, 7.86, 1.528], [6.199, 10.343, 10.714], [0.469, 4.435, 7.445], [1.397, 8.004, 9.14], [10.369, 1.947, 7.716], [6.354, 4.726, 2.029], [1.902, 4.621, 9.52], [1.389, 0.617, 5.239], [1.677, 0.004, 8.58], [9.163, 0.899, 9.992], [2.842, 4.849, 5.144], [8.721, 0.809, 4.966], [4.312, 2.575, 5.274], [0.691, 5.981, 3.908], [1.101, 9.317, 0.612], [4.171, 8.962, 8.573], [6.614, 3.01, 10.281], [10.292, 9.895, 7.089], [6.945, 2.851, 3.989], [7.649, 6.868, 4.032], [3.147, 6.408, 7.616]], "Sn": [[7.022, 0.078, 6.015], [4.322, 5.374, 6.338], [5.303, 1.5, 0.065], [4.623, 1.891, 7.158], [7.892, 1.117, 3.105], [2.285, 1.83, 1.336], [6.948, 6.948, 5.966], [8.802, 8.811, 7.644], [7.519, 4.855, 3.688], [0.04, 4.884, 5.503], [2.62, 9.614, 9.858], [2.335, 7.962, 1.862], [6.125, 4.683, 9.06], [1.279, 2.857, 8.494], [1.252, 6.197, 8.187], [5.09, 1.842, 3.638], [10.623, 7.849, 10.591], [7.948, 4.056, 0.805]], "Zn": [[7.844, 8.238, 2.49], [8.142, 10.248, 0.057], [10.169, 1.854, 0.642], [10.497, 0.212, 8.782], [5.714, 10.123, 8.747], [4.929, 9.49, 1.257], [0.501, 4.653, 0.283], [4.758, 7.81, 3.624], [10.42, 1.471, 5.653], [3.23, 4.53, 0.205], [2.371, 4.991, 3.25], [7.48, 3.486, 6.189], [1.17, 7.68, 4.955], [8.833, 5.538, 8.761], [2.291, 2.442, 5.134], [2.362, 10.273, 4.0], [1.466, 10.148, 6.747], [10.599, 9.962, 2.206], [4.098, 8.885, 6.574], [5.395, 6.271, 1.309], [8.761, 2.483, 8.878], [10.272, 6.389, 2.484], [4.273, 7.106, 9.127]]}}, "run_times": ["melt and quench on the learned potential PET-MAD-S 1.6 (100 atoms): 2,194 s on 16 vCPUs (Intel Xeon).", "r²SCAN response to a field in our DFT code, 4 runs (100 to 102 atoms): 27 to 34 s each on one H100."]}